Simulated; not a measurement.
{"series": "A free film of wurtzite (P6₃mc) GaN with (11-20) faces, 10 layers of cations thick, at its crystal's own lattice, with n × (HF taken up) on each face of the cell", "what_changes": "the number n", "about": "These values are gathered from the members' own records, and the series may have further members that aren't given here. A pair of members is compared in the methods that have both. The methods disagree on it if two put it in opposite orders, each by more than any stated margin, and it's otherwise too close to tell if one is within that margin. Signs are counted likewise. A percentage is null where the mean size is within the margin. Agreement between methods doesn't show that they're right.", "quantities": [{"quantity": "the mean surface energy of its two faces, against free HF at 0 K, in J/m²", "methods_and_checks": ["Single points, in VASP unless another code is named, on r²SCAN+rVV10 structures that the learned potential PET-MAD searched, at 0 K with static nuclei. One-shot HSE06 is HSE06's energy and levels on r²SCAN+rVV10's orbitals, without self-consistency. It hasn't been checked against measurements. A search with twice the effort, from another seed, found a lower form, by over 0.02 J/m², in 3 of 34 films with an ending or moved ions that keep their phase. The largest gain was 0.09 J/m², or 8% of their mean surface energy. The records give the forms so found, but a film with no such start may have missed as much."], "members": [{"member": "n = 1", "r²SCAN+rVV10": 0.795, "r²SCAN": 0.616, "PBEsol": 0.615, "LDA": 0.625, "one-shot HSE06": 0.609}, {"member": "n = 3", "note": "It was cut through a plane of cations, which left at least one face grooved or stepped, with its outer plane only partly filled. Its layers here are equal groups of cations in order of their heights as cut, and one may span two planes. It lies on another cut of the crystal than the one that breaks the fewest bonds, on which it ended higher or left its phase. Like films may lie on either cut, and a difference between them can be mainly due to that. The bare film that its change counts from lies on another cut of the crystal, so that change includes rearranging the film from one cut to the other.", "r²SCAN+rVV10": -1.311, "r²SCAN": -1.375, "PBEsol": -1.156, "LDA": -1.53, "one-shot HSE06": -1.134}], "agreement": {"margin": 0.02, "all methods": {"on_each_member's_sign": {"agree": 2, "disagree": 0}, "on_each_pair's_order": {"agree": 1, "disagree": 0}}, "r²SCAN against r²SCAN+rVV10": {"on_each_member's_sign": {"agree": 2, "disagree": 0}, "on_each_pair's_order": {"agree": 1, "disagree": 0}, "mean_difference": -0.122, "mean_absolute_difference_as_percent_of_the_mean_size": 11.5, "mean_absolute_difference_in_changes_between_members_as_percent_of_their_mean_size": 5.5}, "PBEsol against r²SCAN+rVV10": {"on_each_member's_sign": {"agree": 2, "disagree": 0}, "on_each_pair's_order": {"agree": 1, "disagree": 0}, "mean_difference": -0.0125, "mean_absolute_difference_as_percent_of_the_mean_size": 15.9, "mean_absolute_difference_in_changes_between_members_as_percent_of_their_mean_size": 15.9}, "LDA against r²SCAN+rVV10": {"on_each_member's_sign": {"agree": 2, "disagree": 0}, "on_each_pair's_order": {"agree": 1, "disagree": 0}, "mean_difference": -0.195, "mean_absolute_difference_as_percent_of_the_mean_size": 18.5, "mean_absolute_difference_in_changes_between_members_as_percent_of_their_mean_size": 2.3}, "one-shot HSE06 against r²SCAN+rVV10": {"on_each_member's_sign": {"agree": 2, "disagree": 0}, "on_each_pair's_order": {"agree": 1, "disagree": 0}, "mean_difference": -0.0045, "mean_absolute_difference_as_percent_of_the_mean_size": 17.2, "mean_absolute_difference_in_changes_between_members_as_percent_of_their_mean_size": 17.2}}}, {"quantity": "the film's energy over the compound's usual crystal, against free HF at 0 K, in meV per cation", "methods_and_checks": ["Single points, in VASP unless another code is named, on r²SCAN+rVV10 structures that the learned potential PET-MAD searched, at 0 K with static nuclei. One-shot HSE06 is HSE06's energy and levels on r²SCAN+rVV10's orbitals, without self-consistency. It hasn't been checked against measurements. A search with twice the effort, from another seed, found a lower form, by over 0.02 J/m², in 3 of 34 films with an ending or moved ions that keep their phase. The largest gain was 0.09 J/m², or 8% of their mean surface energy. The records give the forms so found, but a film with no such start may have missed as much."], "members": [{"member": "n = 1", "r²SCAN+rVV10": 141.9, "r²SCAN": 110.1, "PBEsol": 109.9, "LDA": 111.7, "one-shot HSE06": 108.8}, {"member": "n = 3", "note": "It was cut through a plane of cations, which left at least one face grooved or stepped, with its outer plane only partly filled. Its layers here are equal groups of cations in order of their heights as cut, and one may span two planes. It lies on another cut of the crystal than the one that breaks the fewest bonds, on which it ended higher or left its phase. Like films may lie on either cut, and a difference between them can be mainly due to that. The bare film that its change counts from lies on another cut of the crystal, so that change includes rearranging the film from one cut to the other.", "r²SCAN+rVV10": -234.3, "r²SCAN": -245.7, "PBEsol": -206.5, "LDA": -273.2, "one-shot HSE06": -202.6}], "agreement": {"margin": 3.0, "all methods": {"on_each_member's_sign": {"agree": 2, "disagree": 0}, "on_each_pair's_order": {"agree": 1, "disagree": 0}}, "r²SCAN against r²SCAN+rVV10": {"on_each_member's_sign": {"agree": 2, "disagree": 0}, "on_each_pair's_order": {"agree": 1, "disagree": 0}, "mean_difference": -21.6, "mean_absolute_difference_as_percent_of_the_mean_size": 11.5, "mean_absolute_difference_in_changes_between_members_as_percent_of_their_mean_size": 5.4}, "PBEsol against r²SCAN+rVV10": {"on_each_member's_sign": {"agree": 2, "disagree": 0}, "on_each_pair's_order": {"agree": 1, "disagree": 0}, "mean_difference": -2.1, "mean_absolute_difference_as_percent_of_the_mean_size": 15.9, "mean_absolute_difference_in_changes_between_members_as_percent_of_their_mean_size": 15.9}, "LDA against r²SCAN+rVV10": {"on_each_member's_sign": {"agree": 2, "disagree": 0}, "on_each_pair's_order": {"agree": 1, "disagree": 0}, "mean_difference": -34.5, "mean_absolute_difference_as_percent_of_the_mean_size": 18.4, "mean_absolute_difference_in_changes_between_members_as_percent_of_their_mean_size": 2.3}, "one-shot HSE06 against r²SCAN+rVV10": {"on_each_member's_sign": {"agree": 2, "disagree": 0}, "on_each_pair's_order": {"agree": 1, "disagree": 0}, "mean_difference": -0.7, "mean_absolute_difference_as_percent_of_the_mean_size": 17.2, "mean_absolute_difference_in_changes_between_members_as_percent_of_their_mean_size": 17.2}}}, {"quantity": "the film's gap, in eV", "methods_and_checks": ["Single points, in VASP unless another code is named, on r²SCAN+rVV10 structures that the learned potential PET-MAD searched, at 0 K with static nuclei. One-shot HSE06 is HSE06's energy and levels on r²SCAN+rVV10's orbitals, without self-consistency. The crystals' ionisation energies in HSE06, one-shot or self-consistent, against 9 from photoemission on oxides and GaN: 7% off on average (our mark is 10%), and 3 are too large in size; the changes between them are 71% off (mark 50%), and 24 of 27 go the right way. This missed our marks. A search with twice the effort, from another seed, found a lower form, by over 0.02 J/m², in 3 of 34 films with an ending or moved ions that keep their phase. The largest gain was 0.09 J/m², or 8% of their mean surface energy. The records give the forms so found, but a film with no such start may have missed as much. With hydrogen on the faces, the levels depend on which of several nearly tied arrangements is lowest. In 33 of our first 94 watered films with several forms, those within 0.1 eV of each other differed by over 0.5 eV in the vacuum's step, and by up to 1.9 eV, or 30% of an ionisation energy. One-shot gaps are wider than self-consistent ones by 10% in TiO2, 32% in CeO2, and within 5% of them in our other compounds that had both."], "members": [{"member": "n = 1", "r²SCAN+rVV10": 2.19, "one-shot HSE06": 3.12}, {"member": "n = 3", "note": "It was cut through a plane of cations, which left at least one face grooved or stepped, with its outer plane only partly filled. Its layers here are equal groups of cations in order of their heights as cut, and one may span two planes. It lies on another cut of the crystal than the one that breaks the fewest bonds, on which it ended higher or left its phase. Like films may lie on either cut, and a difference between them can be mainly due to that. The bare film that its change counts from lies on another cut of the crystal, so that change includes rearranging the film from one cut to the other.", "r²SCAN+rVV10": 2.66, "one-shot HSE06": 3.55}], "agreement": {"margin": 0.05, "one-shot HSE06 against r²SCAN+rVV10": {"on_each_member's_sign": {"agree": 2, "disagree": 0}, "on_each_pair's_order": {"agree": 1, "disagree": 0}, "mean_difference": 0.91, "mean_absolute_difference_as_percent_of_the_mean_size": 37.5, "mean_absolute_difference_in_changes_between_members_as_percent_of_their_mean_size": 8.5}}}, {"quantity": "the crystal's ionisation energy through the film's faces, as their mean, in eV", "methods_and_checks": ["Single points, in VASP unless another code is named, on r²SCAN+rVV10 structures that the learned potential PET-MAD searched, at 0 K with static nuclei. One-shot HSE06 is HSE06's energy and levels on r²SCAN+rVV10's orbitals, without self-consistency. The crystals' ionisation energies in HSE06, one-shot or self-consistent, against 9 from photoemission on oxides and GaN: 7% off on average (our mark is 10%), and 3 are too large in size; the changes between them are 71% off (mark 50%), and 24 of 27 go the right way. This missed our marks. A search with twice the effort, from another seed, found a lower form, by over 0.02 J/m², in 3 of 34 films with an ending or moved ions that keep their phase. The largest gain was 0.09 J/m², or 8% of their mean surface energy. The records give the forms so found, but a film with no such start may have missed as much. With hydrogen on the faces, the levels depend on which of several nearly tied arrangements is lowest. In 33 of our first 94 watered films with several forms, those within 0.1 eV of each other differed by over 0.5 eV in the vacuum's step, and by up to 1.9 eV, or 30% of an ionisation energy. One-shot gaps are wider than self-consistent ones by 10% in TiO2, 32% in CeO2, and within 5% of them in our other compounds that had both."], "members": [{"member": "n = 1", "r²SCAN+rVV10": 7.02, "one-shot HSE06": 7.56}, {"member": "n = 3", "note": "It was cut through a plane of cations, which left at least one face grooved or stepped, with its outer plane only partly filled. Its layers here are equal groups of cations in order of their heights as cut, and one may span two planes. It lies on another cut of the crystal than the one that breaks the fewest bonds, on which it ended higher or left its phase. Like films may lie on either cut, and a difference between them can be mainly due to that. The bare film that its change counts from lies on another cut of the crystal, so that change includes rearranging the film from one cut to the other.", "r²SCAN+rVV10": 7.69, "one-shot HSE06": 8.23}], "agreement": {"margin": 0.05, "one-shot HSE06 against r²SCAN+rVV10": {"on_each_member's_sign": {"agree": 2, "disagree": 0}, "on_each_pair's_order": {"agree": 1, "disagree": 0}, "mean_difference": 0.54, "mean_absolute_difference_as_percent_of_the_mean_size": 7.3, "mean_absolute_difference_in_changes_between_members_as_percent_of_their_mean_size": 0.0}}}, {"quantity": "the energy of the change from the bare film, against free HF at 0 K, in eV for each (HF taken up)", "methods_and_checks": ["Single points, in VASP unless another code is named, on r²SCAN+rVV10 structures that the learned potential PET-MAD searched, at 0 K with static nuclei. One-shot HSE06 is HSE06's energy and levels on r²SCAN+rVV10's orbitals, without self-consistency. It hasn't been checked against measurements. A search with twice the effort, from another seed, found a lower form, by over 0.02 J/m², in 3 of 34 films with an ending or moved ions that keep their phase. The largest gain was 0.09 J/m², or 8% of their mean surface energy. The records give the forms so found, but a film with no such start may have missed as much."], "members": [{"member": "n = 1", "r²SCAN+rVV10": -2.495, "r²SCAN": -2.406, "PBEsol": -2.231, "LDA": -2.528, "one-shot HSE06": -2.259}, {"member": "n = 3", "note": "It was cut through a plane of cations, which left at least one face grooved or stepped, with its outer plane only partly filled. Its layers here are equal groups of cations in order of their heights as cut, and one may span two planes. It lies on another cut of the crystal than the one that breaks the fewest bonds, on which it ended higher or left its phase. Like films may lie on either cut, and a difference between them can be mainly due to that. The bare film that its change counts from lies on another cut of the crystal, so that change includes rearranging the film from one cut to the other.", "r²SCAN+rVV10": -2.086, "r²SCAN": -1.988, "PBEsol": -1.798, "LDA": -2.126, "one-shot HSE06": -1.791}], "agreement": {"margin": 0.03, "all methods": {"on_each_member's_sign": {"agree": 2, "disagree": 0}, "on_each_pair's_order": {"agree": 1, "disagree": 0}}, "r²SCAN against r²SCAN+rVV10": {"on_each_member's_sign": {"agree": 2, "disagree": 0}, "on_each_pair's_order": {"agree": 1, "disagree": 0}, "mean_difference": 0.0935, "mean_absolute_difference_as_percent_of_the_mean_size": 4.1, "mean_absolute_difference_in_changes_between_members_as_percent_of_their_mean_size": 2.2}, "PBEsol against r²SCAN+rVV10": {"on_each_member's_sign": {"agree": 2, "disagree": 0}, "on_each_pair's_order": {"agree": 1, "disagree": 0}, "mean_difference": 0.276, "mean_absolute_difference_as_percent_of_the_mean_size": 12.0, "mean_absolute_difference_in_changes_between_members_as_percent_of_their_mean_size": 5.9}, "LDA against r²SCAN+rVV10": {"on_each_member's_sign": {"agree": 2, "disagree": 0}, "on_each_pair's_order": {"agree": 1, "disagree": 0}, "mean_difference": -0.0365, "mean_absolute_difference_as_percent_of_the_mean_size": 1.6, "mean_absolute_difference_in_changes_between_members_as_percent_of_their_mean_size": 1.7}, "one-shot HSE06 against r²SCAN+rVV10": {"on_each_member's_sign": {"agree": 2, "disagree": 0}, "on_each_pair's_order": {"agree": 1, "disagree": 0}, "mean_difference": 0.266, "mean_absolute_difference_as_percent_of_the_mean_size": 11.6, "mean_absolute_difference_in_changes_between_members_as_percent_of_their_mean_size": 14.4}}}, {"quantity": "the mean surface stress, in N/m", "methods_and_checks": ["Single points, in VASP unless another code is named, on r²SCAN+rVV10 structures that the learned potential PET-MAD searched, at 0 K with static nuclei. One-shot HSE06 is HSE06's energy and levels on r²SCAN+rVV10's orbitals, without self-consistency. It hasn't been checked against measurements. A search with twice the effort, from another seed, found a lower form, by over 0.02 J/m², in 3 of 34 films with an ending or moved ions that keep their phase. The largest gain was 0.09 J/m², or 8% of their mean surface energy. The records give the forms so found, but a film with no such start may have missed as much."], "members": [{"member": "n = 1", "r²SCAN+rVV10": -0.72}, {"member": "n = 3", "note": "It was cut through a plane of cations, which left at least one face grooved or stepped, with its outer plane only partly filled. Its layers here are equal groups of cations in order of their heights as cut, and one may span two planes. It lies on another cut of the crystal than the one that breaks the fewest bonds, on which it ended higher or left its phase. Like films may lie on either cut, and a difference between them can be mainly due to that. The bare film that its change counts from lies on another cut of the crystal, so that change includes rearranging the film from one cut to the other.", "r²SCAN+rVV10": -1.67}]}, {"quantity": "the polar shift in the film's middle, as a percentage of the crystal's", "methods_and_checks": ["Single points, in VASP unless another code is named, on r²SCAN+rVV10 structures that the learned potential PET-MAD searched, at 0 K with static nuclei. One-shot HSE06 is HSE06's energy and levels on r²SCAN+rVV10's orbitals, without self-consistency. It hasn't been checked against measurements. A search with twice the effort, from another seed, found a lower form, by over 0.02 J/m², in 3 of 34 films with an ending or moved ions that keep their phase. The largest gain was 0.09 J/m², or 8% of their mean surface energy. The records give the forms so found, but a film with no such start may have missed as much. With hydrogen on the faces, the levels depend on which of several nearly tied arrangements is lowest. In 33 of our first 94 watered films with several forms, those within 0.1 eV of each other differed by over 0.5 eV in the vacuum's step, and by up to 1.9 eV, or 30% of an ionisation energy."], "members": [{"member": "n = 1", "r²SCAN+rVV10": 100.0}, {"member": "n = 3", "note": "It was cut through a plane of cations, which left at least one face grooved or stepped, with its outer plane only partly filled. Its layers here are equal groups of cations in order of their heights as cut, and one may span two planes. It lies on another cut of the crystal than the one that breaks the fewest bonds, on which it ended higher or left its phase. Like films may lie on either cut, and a difference between them can be mainly due to that. The bare film that its change counts from lies on another cut of the crystal, so that change includes rearranging the film from one cut to the other.", "r²SCAN+rVV10": 100.0}]}]}